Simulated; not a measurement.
{"formula": "CsBa2SnS4Cl", "space_group": "P2_1/c", "property": "orbital make-up of the electronic states", "method": {"name": "r²SCAN+rVV10, with Löwdin's projections of the states", "program": "our DFT code", "known_error": "In our tests on 61 crystals, our DFT code and VASP agreed within 0.05 eV on a centre and 1 point on a share nine times in ten, but another choice of orbitals often changes a share by 10 to 60% of itself, and typically moves a centre by 0.1 eV, or by 0.3 for an early metal's d and 0.7 for a metal's p."}, "notes": ["Our DFT code projects the states on free atoms' orbitals, made orthogonal by Löwdin's method, and our own script averages over energy, so counts and shares are approximate.", "A shell's centre is the mean energy of the middle 80% of its filled states, over all its element's atoms, and its marks are the means around their 10% and 90% points. Its count includes its share of the bonds, so a formally empty shell has one too.", "Energies are from the valence-band top, and states are counted down to −17 eV. A shell may have gaps between its marks, so its centre is a mean and needn't be a level. Weight in a distant band can pull a mark far out, and the centre too.", "The shares of the highest filled and the lowest empty state are means over any states that are degenerate with them. Those within 0.3 eV can differ, since a flatter band nearby can outweigh that state.", "The rest of the states lies in shells that aren't named, such as most elements' outer s, or in no orbital, as between the atoms. Most metals' empty p shells aren't projected on, so their neighbours' counts and shares take in part of that weight.", "The empty d shell of Ba is projected on for the shares, and not for the counts.", "The empty d shell of Cs isn't projected on, so the other atoms' shares take in part of that weight.", "The d shell of Ba is wide enough to take in part of the neighbours' states, so its weight in the filled states can be too high.", "These states are calculated without spin–orbit coupling, which would split Ba 5p, Cs 5p and Sn 5p.", "The remaining notes are on the crystal's structure and ground state.", "The gap in r²SCAN+rVV10 is typically 20 to 30% too narrow, by our tests."], "values": {"filled_shells": {"Cs 5p": {"electrons_per_atom": 6.0, "centre_eV": -7.22, "lower_mark_eV": -7.3, "upper_mark_eV": -7.0}, "Ba 5p": {"electrons_per_atom": 6.0, "centre_eV": -11.69, "lower_mark_eV": -12.4, "upper_mark_eV": -10.8}, "Sn 5s": {"electrons_per_atom": 1.1, "centre_eV": -7.92, "lower_mark_eV": -12.8, "upper_mark_eV": -5.5}, "Sn 5p": {"electrons_per_atom": 2.1, "centre_eV": null, "lower_mark_eV": null, "upper_mark_eV": -2.1}, "S 3p": {"electrons_per_atom": 5.1, "centre_eV": -1.15, "lower_mark_eV": -3.5, "upper_mark_eV": -0.3}, "Cl 3p": {"electrons_per_atom": 5.8, "centre_eV": -2.29, "lower_mark_eV": -2.7, "upper_mark_eV": -1.7}}, "shares_within_0.3_eV_of_the_valence_band_top_percent": {"S 3p": 92, "Ba 5d": 3, "Cl 3p": 2, "the rest": 3}, "shares_within_0.3_eV_of_the_conduction_band_bottom_percent": {"S 3p": 34, "Sn 5s": 31, "Ba 5d": 18, "Sn 5p": 1, "the rest": 15}, "shares_of_the_highest_filled_state_percent": {"S 3p": 91, "Cl 3p": 3, "Ba 5d": 2, "the rest": 4}, "shares_of_the_lowest_empty_state_percent": {"Sn 5s": 33, "S 3p": 31, "Ba 5d": 23, "the rest": 12}}, "structure": {"cell": {"a": 9.986, "b": 8.824, "c": 12.534, "beta": 90.74}, "sites": [["Cs", "4e", 0.0214, 0.0844, 0.328], ["Ba", "4e", 0.2473, 0.6032, 0.4769], ["Ba", "4e", 0.4798, 0.0936, 0.3219], ["Sn", "4e", 0.2576, 0.1883, 0.5995], ["S", "4e", 0.06, 0.1746, 0.0582], ["S", "4e", 0.2809, 0.1279, 0.7852], ["S", "4e", 0.2828, 0.5387, 0.9991], ["S", "4e", 0.4466, 0.1585, 0.0619], ["Cl", "4e", 0.2832, 0.6713, 0.7262]], "relaxed_in": "r²SCAN+rVV10", "starting_structure": "a measured one from the Crystallography Open Database"}, "ground_state": {"method": "r²SCAN+rVV10", "program": "our DFT code", "energy_above_hull_meV_per_atom": 0, "magnetic_order": "none"}, "notes_on_the_results": {"notes": ["Part of Sn 5p lies far down, among the s bands, which pull its lower mark down to −11.7 eV, and can pull its centre too, which comes out at −5.24 eV, so neither is given as a value.", "The highest energy at which Cs 5p holds most of the states is −7.06 eV, and the next band begins 1.15 eV above that. The highest energy at which Ba 5p holds most of the states is −11.21 eV, and the next band begins 0.05 eV above that."]}, "run_times": {"this_property": ["Our DFT code, r²SCAN+rVV10 single point with density of states, 2 runs (36 atoms, 3×3×3 k-mesh, 210-point k-mesh for the density of states): 2.2 to 4.1 min each on 16 vCPUs.", "Of these, the runs added for the analysis of the shells (methods run: r²SCAN+rVV10) used 35 vCPU-minutes.", "Of these, the runs added for the analysis of the band edges (methods run: r²SCAN+rVV10) used 65 vCPU-minutes.", "A calculation may also rest on runs that weren't added for it."]}}